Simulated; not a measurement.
{"formula": "BaCaHgSb2", "space_group": "Cmc2_1", "property": "spin–orbit splittings at the band edges", "method": {"name": "r²SCAN with spin–orbit coupling", "program": "dft", "known_error": "In our tests on 11 semiconductors with no atom heavier than tellurium, r²SCAN's split-off energies were typically 5% under the measured ones (in Carrier and Wei, arXiv:cond-mat/0403409), while its gaps are usually too narrow, and its spin splittings have had only one test against measurement (Sakano et al., arXiv:1205.3005)."}, "notes": ["The bands, and so the gap, were made self-consistent with spin–orbit coupling, with no atom moved.", "Coordinates of k are in the reciprocal axes of the conventional cell.", "The remaining notes are on the crystal's structure and ground state.", "The ground state's two gaps alone don't show whether spin–orbit coupling has inverted the bands.", "With spin–orbit coupling a gap in r²SCAN+rVV10 is usually too narrow, unless the bands are inverted, so it needn't be nearer the real one than the gap without."], "caution": "Some of these results are doubtful; see the notes after them.", "structure": {"cell": {"a": 4.717, "b": 18.631, "c": 7.409}, "sites": [["Ba", "4a", 0, 0.1978, 0], ["Ca", "4a", 0, 0.0182, 0.307], ["Hg", "4a", 0, 0.4035, 0.1466], ["Sb", "4a", 0, 0.1658, 0.5167], ["Sb", "4a", 0, 0.4406, 0.5311]], "relaxed_in": "r²SCAN+rVV10", "starting_structure": "a calculated one from the Open Quantum Materials Database"}, "values": {"r²SCAN_gap_without_the_coupling_eV": 0.43, "r²SCAN_gap_with_the_coupling_eV": 0.28, "valence_top_at": "near k = (0, 0.04, 0)", "conduction_bottom_at": "Γ", "valence_spin_splitting_meV": 9, "valence_spin_splitting_coefficient_α_eV_Å": 0.33, "conduction_spin_splitting_meV": 0, "conduction_spin_splitting_coefficient_α_eV_Å": 0.25}, "ground_state": {"method": "r²SCAN+rVV10", "program": "dft", "energy_above_hull_meV_per_atom": 0, "magnetic_order": "none"}, "notes_on_the_results": {"notes": ["In so narrow a gap the coupling may have inverted the bands, which this calculation doesn't check.", "Without the coupling, the valence edge at Γ has three levels within 280 meV. With it, the second pair of levels there lies 147 meV lower than the first, and the third 717 meV lower. The closest fit to one threefold level has a split-off energy of 604 meV. That doesn't count as a value, since the coupling may have carried them past the other edge.", "Without the coupling, the conduction edge isn't a threefold level that lies clear of the other bands, so it gets no split-off energy.", "Spins at the valence edge: the band's two branches lie 9.0 meV apart. The edge lies 0.014 Å⁻¹ from Γ, where time reversal makes them meet, and 2.4 meV higher than the band there. Near Γ they part by 2αk, with a linear coefficient α of 0.33 eV Å along [0 1 0], 0.29 along [1 0 0], and next to nothing at right angles to both. The spins keep mostly to one axis, along [0 1 0]. Their component along it makes up 92% of their squared length, with each direction of k weighted by its splitting squared. But the spin–orbit field that splits the branches keeps less to one axis than the spins do, since they follow it more fully along some axes than along others. The field's share, which is the largest α² over the sum of α² along α's three principal axes, is 57%, and counts as the overall share. Rashba's pattern makes up 78% of the spins' squared length, with the same weights.", "Spins at the conduction edge: the band's two branches lie within 1 meV of each other. Near Γ they part by 2αk, with a linear coefficient α of 0.25 eV Å along [1 0 0], 0.06 along [0 1 0], and next to nothing at right angles to both. The spins keep mostly to one axis, along [0 1 0]. Their component along it makes up 95% of their squared length, with each direction of k weighted by its splitting squared. Rashba's pattern makes up 72% of the spins' squared length, with the same weights.", "The remaining notes are on the crystal's structure and ground state.", "In r²SCAN+rVV10, a gap as narrow as this crystal's is often half the real one, or less."]}, "run_times": {"this_property": ["r²SCAN single point, 2 runs (10 atoms): 13 s (36 k-points) and 35 s (120 k-points) on 4 vCPUs (Intel Xeon).", "r²SCAN single point with band energies (10 atoms, 80 k-points, bands at 102 k-points): 10 s on 16 vCPUs (AMD EPYC).", "r²SCAN single point with band energies (10 atoms, 80 k-points, bands at 22 k-points): 39 s on 4 vCPUs (Intel Xeon).", "r²SCAN+SOC single point with band energies (10 atoms, 48 k-points, with a search for the band edges over many further k-points): 2.1 min on 16 vCPUs (Intel Xeon).", "Together these used 43 vCPU-minutes."]}}